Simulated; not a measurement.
{"formula": "Sr3Au", "space_group": "Cmcm", "property": "one free layer's structure and bands, and the energy to peel it off the crystal", "method": {"name": "r²SCAN+rVV10", "program": "dft", "known_error": "In our tests its exfoliation energies lay within the wide scatter of measurements for three crystals and 35% under the one measurement for a fourth, and of gapless layers only graphene has been compared, whose work function it put 0.3 eV too low."}, "notes": ["The layer's values leave out spin–orbit coupling.", "The layer was relaxed with about 14 Å of vacuum between its images, keeping its symmetry, and wasn't tested for distortions or unstable vibrations. Its cell is converged to about 0.3% by its stress, with any steps made between relaxations in fixed cells.", "The space group and the ground state are the bulk crystal's, as are the sizes of the errors in the later notes, though their warnings about the method hold for the layer too."], "caution": "Some of these results are doubtful; see the notes after them.", "values": {"exfoliation_energy_meV_per_Å2": 49.4, "exfoliation_energy_meV_per_atom": 280, "layer_band_gap_eV": 0.0, "layer_states_at_fermi_level_per_eV_per_atom": 0.96, "layer_work_function_eV": 2.78, "layer_magnetic_order": "none", "layer_thickness_between_outermost_nuclei_Å": 4.59, "layer_strain_when_freed_percent": {"least": -0.1, "greatest": 0.9}, "layer_spacing_in_the_crystal_Å": 7.13, "shortest_contact_between_layers_Å": 4.36}, "structure": {"free_layer": {"layer_group_in_its_standard_setting": "pmmn", "cell": {"a": 4.324, "b": 10.581, "gamma": 90.0}, "columns": ["element", "x", "y", "height_Å"], "atoms": [["Sr", 0.75, 0.25, -2.293], ["Sr", 0.25, 0.57, -1.43], ["Sr", 0.25, 0.93, -1.43], ["Sr", 0.75, 0.07, 1.43], ["Sr", 0.75, 0.43, 1.43], ["Sr", 0.25, 0.75, 2.293], ["Au", 0.25, 0.25, -0.093], ["Au", 0.75, 0.75, 0.093]], "relaxed_in": "r²SCAN+rVV10"}, "bulk_crystal": {"cell": {"a": 4.329, "b": 14.265, "c": 10.49}, "sites": [["Sr", "4c", 0, 0.0841, 0.25], ["Sr", "8f", 0, 0.3541, 0.0694], ["Au", "4c", 0, 0.7466, 0.25]], "relaxed_in": "r²SCAN+rVV10", "starting_structure": "a calculated one from the Alexandria database"}}, "ground_state": {"method": "r²SCAN+rVV10", "program": "dft", "energy_above_hull_meV_per_atom": 13, "magnetic_order": "none"}, "notes_on_the_results": {"notes": ["Those differ slightly, which adds to the error of any difference between the runs, and can by itself fail a check.", "The shortest contact between the crystal's layers is Sr–Sr, which may be partly a chemical bond, unlike those in the van der Waals crystals of our tests.", "The remaining notes are on the crystal's structure and ground state.", "Another structure of this formula, one built by analogy with a form of Eu₃Au, in space group Pnma, lies 6 meV per atom below the crystal.", "No moments are counted, by the atomic spheres and the net moment, but the run that gives the ground state's energy is spin-polarised, which the real crystal may not be. Its spin density's absolute value adds up to 0.19 μB per atom. Other results here may be for a state without spin."]}, "run_times": {"this_property": ["r²SCAN+rVV10 single point, 8 runs (8 atoms, 780 k-points): 21 to 42 s each on 16 vCPUs (AMD EPYC), summing to 4.0 min.", "r²SCAN+rVV10 single point, 2 runs (8 atoms, 78 k-points, cell with vacuum): 39 to 53 s each on 4 vCPUs (AMD EPYC).", "r²SCAN+rVV10 single point, 2 runs (8 atoms, 78 k-points, spin-polarised, cell with vacuum): 1.9 to 2.6 min each on 16 vCPUs (AMD EPYC).", "r²SCAN+rVV10 relaxation in a fixed cell, 4 runs (8 atoms, 78 k-points, cell with vacuum): from 51 s (3 steps) to 81 s (5 steps) on 16 vCPUs (AMD EPYC), summing to 4.1 min.", "r²SCAN+rVV10 single point with band energies (8 atoms, 78 k-points, bands at 90 k-points, cell with vacuum): 35 s on 16 vCPUs (AMD EPYC).", "Together these used 3.6 vCPU-hours."]}}